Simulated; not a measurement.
{"step": "Si(CH3)(OC(CH3)(CHC(CH3)(O)))* → acac* + SiCH3*", "abbreviations": {"acac": "acetylacetonate, C5H7O2"}, "face": "Ir(111)", "about": "Part of a network of reactions for the thermal atomic layer deposition of Ir on itself. The slab was cut from the crystal at rev-vdW-DF2's lattice (a = 3.859 Å), and is 11.1 Å thick, with its lowest 67% of atoms held. In rev-vdW-DF2's tests of this slab with Cl, CO and an adatom, a finer k-mesh than the energies' moved an energy of adsorption by up to 0.02 eV (1.0%), a wider cell (where the site was the same) by 0.05 eV (2.3%), and more held layers by 0.06 eV (2.9%), where the percentages are of those energies' mean size.", "method": "Plane-wave PAW DFT in our DFT code. rev-vdW-DF2 made the structures and vibrations, from starts that learned potentials proposed, and r²SCAN+rVV10, optB88-vdW and RPBE are single points on those structures. optB88-vdW is close kin to rev-vdW-DF2, so their agreement shows little, and RPBE has no dispersion, so it binds large fragments too weakly. A star marks what is adsorbed. Each fragment is alone in its cell on a clean face, where a film that grows is crowded and rough. Energies are electronic, with no zero-point energy unless they say so. The slab is Ir96, with its lowest 64 atoms held, in a cell of 1.03 nm² by 30 Å, with a dipole correction. Its k-mesh is 2×2 shifted for structures and 3×3 shifted for energies, which are extrapolated from a Gaussian smearing of 0.2 eV. Each energy had a search for lower electronic states. rev-vdW-DF2's also tested for a magnet, and the other methods have spin only where it found one. Wavenumbers are with the slab held still, so by the reduced mass the stretch of a bond to one of its atoms is too low, by up to about half where that atom is much the lighter. Reactants and products are each at their lowest found, and apart, from runs that aren't among those timed here. Atoms count as bonded within 1.22 times the sum of their covalent radii plus 0.1 Å, and hollows of different stacking aren't told apart.", "search": "The learned potential PET-MAD began 18 scans and 40 guesses with the bonds half made, and refined the lowest, which it also tried at 24 other places. Another learned potential climbed from 32 copies of the lowest tops. DFT tried 3 of the lowest paths, and a lower one may exist. Moves between sites and conformers are taken to be faster than the step. One calculator jumped between all these structures, which is the likely cause of any warning on its trajectory's energy.", "known_errors": ["Against 15 barriers of small molecules on Ru, Rh, Ir and NiAl, derived from measurements (three are those of functionals that match molecular beams, one of them RPBE), the mean absolute error was 0.41 eV (46% of the mean size) in rev-vdW-DF2, 0.50 (55%) in r²SCAN+rVV10, 0.35 (39%) in optB88-vdW and 0.16 (18%) in RPBE. On average rev-vdW-DF2 put the 7 from the gas 0.56 eV (77%) too low, the 5 splittings on the surface 0.29 eV (31%) too low and the 3 recombinations 0.28 eV (22%) too high. In rev-vdW-DF2, 29 differences between them of over 0.2 eV (0.87 on average) were 58% off, and 86% had the right sign. So rev-vdW-DF2 missed our pass mark (0.2 eV and 25%, with differences under 50% off and 85% right in sign). RPBE met it. Trends between faces are barely tested. No measured case had a halogen, a precursor or a large ligand, or was on Mo or a silicide.", "A random 162 steps were searched again on PET-MAD alone, about three times as hard and from another seed. In rev-vdW-DF2 its top was over 0.1 eV lower (about 14% of a typical barrier) in 24, and that much higher in 11. Only 10 of the lower ones were converged saddles that lead to the products, and those were at most 0.5 eV lower.", "As a test of the program alone, VASP made r²SCAN+rVV10 single points on the same structures for 1099 steps of smaller fragments without spin. Its barriers differed from our DFT code's by a mean 0.004 eV (0.6% of their mean size), and by at most 0.03."], "outcome": "The top is a saddle that was converged on DFT's forces, with a negative curvature along its mode. DFT relaxations from its two sides gave the structures before and after it. Those could stop at 0.05 eV/Å, so either may be a shelf and no true minimum.", "top_above_the_reactants_eV": {"rev-vdW-DF2": 0.59, "r²SCAN+rVV10": 0.64, "optB88-vdW": 0.63, "RPBE": 0.59, "range": "0.05 eV, 8% of their mean size (0.05 eV without RPBE)"}, "reaction_energy_eV": {"rev-vdW-DF2": 0.21, "r²SCAN+rVV10": 0.18, "optB88-vdW": 0.28, "RPBE": 0.05, "range": "0.23 eV, 128% of their mean size (0.10 eV without RPBE)", "signs": "agree"}, "rates": {"about": "By transition-state theory, at kT/h over the highest in free energy of the top and the two sides, with no tunnelling, diffusion or count of equivalent paths. Where two fragments meet, a constant is per site, and is to be multiplied by both coverages. The adsorbate's atoms vibrate harmonically on a rigid slab, with imaginary modes and those under 50 cm⁻¹ raised to that, which understates the entropy of what is loosely bound.", "°C": [200, 300, 400], "forward": {"rev-vdW-DF2_zero_point_change_to_the_top_eV": -0.02, "rev-vdW-DF2_prefactor_over_the_top_at_300_°C_per_s": "6.6e+12", "log10_rate_constant_per_s": {"rev-vdW-DF2": [6.8, 7.9, 8.6], "r²SCAN+rVV10": [6.2, 7.4, 8.2], "optB88-vdW": [6.3, 7.4, 8.3], "RPBE": [6.8, 7.9, 8.6], "range": [0.6, 0.5, 0.4], "range_without_RPBE": [0.6, 0.5, 0.4]}}, "backward": {"rev-vdW-DF2_zero_point_change_to_the_top_eV": -0.01, "rev-vdW-DF2_prefactor_over_the_top_at_300_°C_per_s": "3.4e+12", "log10_rate_constant_per_s": {"rev-vdW-DF2": [8.6, 9.3, 9.8], "r²SCAN+rVV10": [7.7, 8.5, 9.1], "optB88-vdW": [8.8, 9.5, 10.0], "RPBE": [6.9, 7.9, 8.6], "range": [1.9, 1.6, 1.4], "range_without_RPBE": [1.1, 1.0, 0.9]}}}, "in_rev-vdW-DF2": {"apart": {"Si(CH3)(OC(CH3)(CHC(CH3)(O)))*": "Si to 3 Ir; C to 1 Ir (×2); O to 1 Ir", "acac*": "O to 1 Ir (×2); C to 1 Ir (×2)", "SiCH3*": "Si to 3 Ir"}, "along_the_path": {"before": {"eV_against_the_top_on_the_structures_mesh": -0.53, "parting_Si5–O6_Å": 1.77, "bonded": "Si to 3 Ir; O to 1 Ir (×2); C to 1 Ir (×2)"}, "top": {"eV_against_the_top_on_the_structures_mesh": 0.0, "parting_Si5–O6_Å": 2.42, "bonded": "Si to 3 Ir; O to 1 Ir (×2); C to 1 Ir (×2)"}, "after": {"eV_against_the_top_on_the_structures_mesh": -0.2, "parting_Si5–O6_Å": 3.09, "bonded": "Si to 3 Ir; O to 1 Ir (×2); C to 1 Ir (×2)"}}, "at_the_top": {"bonds_to_the_slab_Å": {"Si5–Ir(s)": [2.29, 2.29, 2.71], "O6–Ir(s)": [2.09], "C7–Ir(s)": [2.16], "C12–Ir(s)": [2.14], "O19–Ir(s)": [2.12]}, "own_bonds_Å": {"C1–Si5": 1.87, "O6–C7": 1.41, "C7–C8": 1.52, "C7–C12": 1.56, "C12–C14": 1.46, "C14–C15": 1.5, "C14–O19": 1.26}, "bader_charge_e": 0.58, "bader_charges_e": {"C1": -0.72, "Si5": 1.9, "O6": -0.99, "C7": 0.42, "C8": 0.02, "C12": -0.11, "C14": 0.81, "C15": 0.01, "O19": -1.06}, "work_function_eV": {"clean": 5.75, "with_it": 4.2}, "d_band_centre_of_the_bonded_atoms_when_clean_eV": -2.13, "largest_move_of_a_slab_atom_Å": 0.12, "wavenumbers_cm-1": "182i 57 83 92 114 120 148 150 165 224 231 249 283 292 296 317 360 400 468 530 559 591 647 726 732 745 759 840 910 957 980 993 1035 1073 1090 1166 1205 1289 1332 1336 1385 1389 1398 1414 1416 1431 1502 2893 2936 2950 2962 2994 2997 3028 3037 3039 3055", "structure_Å": "C1 0.00 0.00 3.62; H2 -1.02 0.09 4.03; H3 0.52 -0.84 4.11; H4 0.55 0.94 3.81; Si5 -0.06 -0.29 1.78; O6 -0.53 -2.65 2.04; C7 -1.83 -3.18 2.05; C8 -2.67 -2.54 3.15; H9 -2.77 -1.46 2.97; H10 -2.17 -2.70 4.13; H11 -3.68 -2.97 3.19; C12 -1.66 -4.73 2.13; H13 -0.74 -4.94 2.69; C14 -2.80 -5.43 2.71; C15 -2.64 -6.11 4.03; H16 -1.95 -6.96 3.89; H17 -2.18 -5.44 4.77; H18 -3.60 -6.48 4.40; O19 -3.94 -5.47 2.18; Ir(s) -1.48 -0.51 0.00; Ir(s) 1.44 -0.58 0.07; Ir(s) -0.03 1.81 0.07; Ir(s) 0.01 -2.90 0.03; Ir(s) -2.73 -2.90 0.11; Ir(s) -1.38 -5.29 0.08; Ir(s) -4.13 -5.28 0.07"}}, "run_times": ["a search for a fragment's poses with the learned potential PET-MAD (115 atoms): 472 s on 16 vCPUs (AMD EPYC).", "a search for a step's saddles with the learned potential PET-MAD (115 atoms): 1,394 s on 16 vCPUs (AMD EPYC).", "rev-vdW-DF2 search for a saddle and its ends in our DFT code, with the learned potential PET-MAD choosing the steps, 2 runs (115 atoms): 431 to 775 s each on 16 vCPUs (AMD EPYC).", "rev-vdW-DF2 relaxation of a slab in our DFT code (96 atoms): 58 s on 16 vCPUs (AMD EPYC).", "rev-vdW-DF2 single point on a slab in our DFT code, with a search for lower electronic states, 3 runs (96 to 115 atoms): 37 to 488 s each on 16 vCPUs (AMD EPYC).", "r²SCAN+rVV10 single point on a slab in our DFT code, with a search for lower electronic states, 2 runs (96 to 115 atoms): 243 to 276 s each on 16 vCPUs (AMD EPYC).", "optB88-vdW single point on a slab in our DFT code, with a search for lower electronic states, 2 runs (96 to 115 atoms): 70 to 99 s each on 16 vCPUs (AMD EPYC).", "RPBE single point on a slab in our DFT code, with a search for lower electronic states, 2 runs (96 to 115 atoms): 52 to 209 s each on 16 vCPUs (AMD EPYC, Intel Xeon).", "searches for saddles and their ends with a learned potential, and not DFT (115 atoms): 50 s on one shared H100.", "rev-vdW-DF2 force constants of an adsorbate by finite differences in our DFT code, 4 runs (115 atoms): 613 to 967 s each on 16 vCPUs (AMD EPYC)."]}